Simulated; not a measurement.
{"formula": "Pd6ZnSb", "space_group": "P4/mmm", "property": "Bader charges", "method": {"name": "r²SCAN, with Bader's analysis of the density", "program": "our DFT code", "known_error": "In our tests on over 100 crystals, our DFT code's and VASP's mean charges of an element differed by 0.01 e in the median, and by about 0.3 e at most, in perchlorates, where our DFT code's match a calculation with all the electrons."}, "notes": ["A Bader charge is not an oxidation state: in a salt it's usually smaller, and in an alloy it also counts how the atoms share the space.", "Our own script averages the atoms' charges, and gives any maximum of the density on a bond between two like atoms of a non-metal or metalloid to those atoms.", "Electrons between the atoms, as in an electride, count as an atom's unless the density has a maximum there.", "The values leave out spin–orbit coupling."], "structure": {"cell": {"a": 5.552, "c": 3.988}, "sites": [["Pd", "2e", 0, 0.5, 0.5], ["Pd", "4j", 0.2459, 0.2459, 0], ["Zn", "1b", 0, 0, 0.5], ["Sb", "1d", 0.5, 0.5, 0.5]], "relaxed_in": "r²SCAN", "starting_structure": "a calculated one from the Alexandria database"}, "values": {"mean_charges_e": {"Pd": -0.22, "Zn": 0.56, "Sb": 0.74}, "mean_basin_volumes_Å3": {"Pd": 15.8, "Zn": 11.6, "Sb": 16.4}}, "ground_state": {"method": "r²SCAN", "program": "our DFT code", "energy_above_hull_meV_per_atom": 32, "magnetic_order": "none"}, "run_times": {"this_property": ["Our DFT code, r²SCAN single point with Bader charges (8 atoms, 700 k-points): 37 s on 4 vCPUs (Intel Xeon)."]}}